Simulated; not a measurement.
{"formula": "As2P", "space_group": "P1", "property": "electric field gradients and quadrupole couplings", "method": {"name": "r²SCAN", "program": "dft", "known_error": "In our tests on 74 crystals, 83 quadrupole couplings of various elements lay typically 10% from the measured ones, and within 25% four times in five, though small ones can be far off."}, "notes": ["The gradients are for atoms at rest. Vzz is the tensor's principal value of largest size. A coupling is the size of eQVzz/h, for the isotope's tabulated quadrupole moment Q (Stone, IAEA, INDC(NDS)-0833, 2021). A site's number counts its element's sites in the structure's order."], "structure": {"cell": {"a": 5.046, "b": 5.837, "c": 5.847, "alpha": 110.35, "beta": 106.21, "gamma": 107.22}, "sites": [["As", "1a", 0, 0, 0], ["As", "1a", 0.1992, 0.8985, 0.6466], ["As", "1a", 0.4364, 0.4371, 0.3532], ["As", "1a", 0.7426, 0.1939, 0.473], ["P", "1a", 0.2568, 0.5302, 0.6934], ["P", "1a", 0.7166, 0.2312, 0.879]], "relaxed_in": "r²SCAN", "starting_structure": "a calculated one from the Alexandria database"}, "values": {"sites": {"As1": {"Vzz_1e21_V_per_m2": -13.0, "asymmetry": 0.07, "Vzz_axis": "at 60° to its shortest bond (to P)", "isotope": "75As", "quadrupole_coupling_size_MHz": 97.6, "highest_NQR_line_MHz": 48.8}, "As2": {"Vzz_1e21_V_per_m2": -14.0, "asymmetry": 0.08, "Vzz_axis": "at 58° to its shortest bond (to P)", "isotope": "75As", "quadrupole_coupling_size_MHz": 105, "highest_NQR_line_MHz": 52.7}, "As3": {"Vzz_1e21_V_per_m2": -13.2, "asymmetry": 0.16, "Vzz_axis": "at 61° to its shortest bond (to P)", "isotope": "75As", "quadrupole_coupling_size_MHz": 99.6, "highest_NQR_line_MHz": 50.0}, "As4": {"Vzz_1e21_V_per_m2": -14.1, "asymmetry": 0.07, "Vzz_axis": "at 60° to its shortest bond (to P)", "isotope": "75As", "quadrupole_coupling_size_MHz": 106, "highest_NQR_line_MHz": 52.9}, "P1": {"Vzz_1e21_V_per_m2": -6.91, "asymmetry": 0.06}, "P2": {"Vzz_1e21_V_per_m2": -6.97, "asymmetry": 0.07}}}, "ground_state": {"method": "r²SCAN", "program": "dft", "energy_above_hull_meV_per_atom": 59, "magnetic_order": "none"}, "notes_on_the_results": {"notes": ["By Löwdin's projections, As2's p orbital along the axis of Vzz holds 1.24 electrons, and the two across it 0.96 each on average; As3's p orbital along the axis of Vzz holds 1.23 electrons, and the two across it 0.96 each on average; As4's p orbital along the axis of Vzz holds 1.24 electrons, and the two across it 0.96 each on average. These counts move charge from anions to cations, so they compare only between sites with like neighbours, and to about 0.03 electron. In our tests such counts followed large changes of a gradient, but not always those of about 10%.", "The remaining notes are on the crystal's structure and ground state.", "Another structure of this formula, one from Alexandria in space group Cm, whose strongest bonds, judged by their lengths, form layers, lies 21 meV per atom below the crystal.", "At its size, the gap in r²SCAN is typically 20 to 40% too narrow, by our tests, and can be under half the real one."]}, "run_times": {"this_property": ["r²SCAN single point with electric field gradients (6 atoms, 336 k-points): 25 s on 4 vCPUs (AMD EPYC).", "r²SCAN single point (6 atoms, 336 k-points): 35 s on 4 vCPUs (AMD EPYC).", "Together these used 4.0 vCPU-minutes."]}}